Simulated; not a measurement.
{"material": "Ru(0001) on TiSi₂(111) (C49 structure)", "family": "metal films on ceramics with which they would react", "design": {"metal": "Ru(0001)", "substrate": "C49-TiSi2(111)"}, "interface": "Ru(0001) on TiSi₂(111) (C49 structure)", "metal_structure": "hcp", "model": "A clean film on a clean face, at 0 K. It is strained to a common cell with at least six of its atoms to a layer, and never to a smaller one or a multiple of that, even where the two lattices match, so it usually meets the face at many different sites. The work of adhesion is the work to part them, or twice the metal's surface energy if that is less. The contact angle follows from it by the Young–Dupré equation.", "method": "r²SCAN+rVV10 with PAW at 450 eV, in the DFT code. The learned potential PET-MAD searched for the face's reconstruction and the film's placing, and DFT relaxed the lowest that it found, with the ceramic's lower half held and the film's outer layers rigid. There is no dipole correction. Each material's crystal and surface energy, and an insulator's band edges, were calculated once beforehand, and aren't among this design's timed runs.", "check_against_measurements": {"summary": "This method failed its check. On 45 pairs that would react, changes in the work of adhesion were 1.3 J/m² from those of liquid drops, mostly read at second hand, where 0.45 was allowed and predicting none gives 0.94. Under half of the large changes had the right sign. The drops' works were divided by 0.78, for temperature. A real drop lies on the products of its reaction, while this film lies on the unreacted crystal. The angle was not scored, and the height and any barrier are unchecked.", "properties": {}}, "work_of_adhesion_J_per_m2": 4.51, "work_to_part_J_per_m2": 4.51, "work_to_part_before_sides_relax_J_per_m2": 5.4, "work_to_part_by_PET_MAD_J_per_m2": 3.85, "given_back_as_sides_relax_J_per_m2": {"film": 0.59, "ceramic": 0.3}, "contact_angle_degrees": 67, "metal_surface_energy_J_per_m2": 3.24, "ceramic_surface_energy_mean_of_both_faces_J_per_m2": 1.95, "first_layer_above_highest_ceramic_atom_angstrom": 1.66, "first_layer_to_nearest_ceramic_atom": {"Ru–Si": {"least_angstrom": 2.25, "mean_angstrom": 2.39, "film_atoms": 16, "film_atoms_near_the_least": 16, "near_means_within_angstrom": 0.35}, "Ru–Ti": {"least_angstrom": 2.64, "mean_angstrom": 3.17, "film_atoms": 16, "film_atoms_near_the_least": 5, "near_means_within_angstrom": 0.35}}, "in_the_top_angstrom_of_a_cell_of_the_bare_face": "3 Si and 1 Ti", "area_angstrom2": 102.9, "film_principal_strains": [0.0552, -0.0311], "angle_as_laid_between_film_shortest_in_plane_bond_and_face_shortest_repeat_degrees": 17.8, "k_mesh": [4, 2, 1], "crystals": ["TiSi₂ is indexed in Cmcm, with a = 3.521 Å, b = 13.469 Å, c = 3.562 Å, as DFT relaxed it. It started from the Materials Project's entry mp-1077503, which PET-MAD relaxed first."], "structure_relaxed_by_PET_MAD": {"cell_angstrom": [[-6.961, 0.0, 0.0], [-2.672, -14.788, 0.0], [0.0, 0.0, 28.182]], "elements": ["Si", "Si", "Si", "Ti", "Ti", "Ti", "Ti", "Ti", "Ti", "Si", "Si", "Si", "Si", "Si", "Si", "Si", "Si", "Si", "Si", "Si", "Si", "Ti", "Ti", "Ti", "Ti", "Ti", "Ti", "Si", "Si", "Si", "Si", "Si", "Si", "Si", "Si", "Si", "Si", "Si", "Si", "Ti", "Ti", "Ti", "Ti", "Ti", "Ti", "Si", "Si", "Si", "Si", "Si", "Si", "Si", "Si", "Si", "Si", "Si", "Si", "Ti", "Ti", "Ti", "Ti", "Ti", "Ti", "Si", "Si", "Si", "Si", "Si", "Si", "Si", "Si", "Si", "Ru", "Ru", "Ru", "Ru", "Ru", "Ru", "Ru", "Ru", "Ru", "Ru", "Ru", "Ru", "Ru", "Ru", "Ru", "Ru", "Ru", "Ru", "Ru", "Ru", "Ru", "Ru", "Ru", "Ru", "Ru", "Ru", "Ru", "Ru", "Ru", "Ru", "Ru", "Ru", "Ru", "Ru", "Ru", "Ru", "Ru", "Ru", "Ru", "Ru", "Ru", "Ru", "Ru", "Ru", "Ru", "Ru", "Ru", "Ru", "Ru", "Ru", "Ru", "Ru", "Ru", "Ru", "Ru", "Ru", "Ru", "Ru", "Ru", "Ru", "Ru", "Ru", "Ru", "Ru"], "positions_angstrom": [[-8.08, -6.868, 5.5], [-7.189, -1.939, 5.5], [-8.971, -11.797, 5.5], [-2.115, -9.245, 5.846], [-1.224, -4.316, 5.846], [-3.006, -14.174, 5.846], [-5.698, -6.085, 6.572], [-4.807, -1.156, 6.572], [-6.589, -11.014, 6.572], [-6.574, -8.467, 6.356], [-5.683, -3.538, 6.356], [-7.465, -13.396, 6.356], [-3.274, -5.237, 7.154], [-2.384, -0.308, 7.154], [-4.165, -10.166, 7.154], [-3.721, -7.691, 7.19], [-2.83, -2.762, 7.19], [-4.612, -12.621, 7.19], [-8.089, -9.425, 8.098], [-7.198, -4.496, 8.098], [-8.98, -14.354, 8.098], [-1.303, -6.878, 8.179], [-0.412, -1.949, 8.179], [-2.194, -11.807, 8.179], [-5.633, -8.614, 8.912], [-4.742, -3.685, 8.912], [-6.524, -13.544, 8.912], [-5.685, -6.065, 9.05], [-4.794, -1.136, 9.05], [-6.576, -10.994, 9.05], [-3.253, -7.779, 9.744], [-2.362, -2.85, 9.744], [-4.144, -12.709, 9.744], [-2.817, -5.313, 9.746], [-1.926, -0.384, 9.746], [-3.708, -10.242, 9.746], [-7.295, -7.054, 10.476], [-6.388, -2.124, 10.545], [-8.186, -11.968, 10.515], [-8.292, -9.403, 10.658], [-7.405, -4.479, 10.657], [-9.195, -14.336, 10.678], [-4.73, -6.249, 11.412], [-3.84, -1.322, 11.442], [-5.624, -11.168, 11.439], [-5.798, -8.626, 11.474], [-4.867, -3.69, 11.507], [-6.657, -13.539, 11.47], [-2.35, -5.418, 12.214], [-1.49, -0.477, 12.215], [-3.248, -10.33, 12.179], [-2.824, -7.871, 12.211], [-1.942, -2.96, 12.229], [-3.72, -12.783, 12.208], [-7.247, -9.595, 13.222], [-6.33, -4.672, 13.104], [-8.142, -14.538, 13.056], [-7.347, -7.056, 12.932], [-6.493, -2.096, 13.113], [-8.224, -11.949, 13.038], [-4.788, -8.86, 13.793], [-3.876, -3.987, 13.886], [-5.698, -13.726, 13.814], [-5.245, -6.398, 14.451], [-4.153, -1.393, 14.324], [-5.846, -11.194, 14.333], [-2.548, -7.594, 14.586], [-1.478, -2.948, 14.586], [-3.197, -12.507, 14.527], [-1.3, -5.438, 14.538], [-1.005, -0.264, 14.536], [-2.483, -10.155, 14.495], [-8.373, -14.316, 15.371], [-10.398, -16.298, 16.414], [-10.044, -18.973, 16.363], [-9.718, -21.778, 16.131], [-12.851, -15.2, 16.252], [-12.573, -18.078, 16.38], [-12.216, -20.783, 16.369], [-11.703, -23.69, 16.455], [-11.313, -26.41, 16.282], [-14.962, -17.17, 16.239], [-14.584, -19.8, 16.345], [-14.147, -22.682, 16.25], [-13.849, -25.495, 16.091], [-10.801, -13.534, 16.44], [-16.245, -24.48, 16.256], [-15.926, -27.347, 16.293], [-9.23, -13.111, 18.433], [-11.37, -15.015, 18.468], [-11.014, -17.771, 18.473], [-10.61, -20.542, 18.384], [-13.848, -14.076, 18.374], [-13.456, -16.763, 18.398], [-13.075, -19.58, 18.473], [-12.692, -22.347, 18.463], [-12.363, -25.224, 18.416], [-8.89, -15.872, 18.432], [-15.501, -18.616, 18.456], [-15.154, -21.45, 18.379], [-14.747, -24.223, 18.353], [-14.408, -26.962, 18.415], [-10.189, -23.249, 18.428], [-16.831, -26.028, 18.408], [-8.361, -14.38, 20.554], [-10.435, -16.228, 20.554], [-10.066, -19.001, 20.554], [-9.697, -21.774, 20.554], [-12.878, -15.304, 20.554], [-12.509, -18.077, 20.554], [-12.14, -20.85, 20.554], [-11.771, -23.622, 20.554], [-11.402, -26.395, 20.554], [-14.953, -17.153, 20.554], [-14.584, -19.925, 20.554], [-14.214, -22.698, 20.554], [-13.846, -25.471, 20.554], [-10.804, -13.456, 20.554], [-16.289, -24.546, 20.554], [-15.92, -27.319, 20.554], [-9.298, -13.148, 22.682], [-11.373, -14.996, 22.682], [-11.004, -17.769, 22.682], [-10.634, -20.542, 22.682], [-13.816, -14.072, 22.682], [-13.447, -16.845, 22.682], [-13.078, -19.617, 22.682], [-12.709, -22.39, 22.682], [-12.34, -25.163, 22.682], [-8.929, -15.92, 22.682], [-15.521, -18.693, 22.682], [-15.152, -21.466, 22.682], [-14.783, -24.238, 22.682], [-14.414, -27.011, 22.682], [-10.265, -23.314, 22.682], [-16.857, -26.087, 22.682]]}, "structure_relaxed_by_DFT": {"cell_angstrom": [[-6.961, 0.0, 0.0], [-2.672, -14.788, 0.0], [0.0, 0.0, 28.182]], "elements": ["Si", "Si", "Si", "Ti", "Ti", "Ti", "Ti", "Ti", "Ti", "Si", "Si", "Si", "Si", "Si", "Si", "Si", "Si", "Si", "Si", "Si", "Si", "Ti", "Ti", "Ti", "Ti", "Ti", "Ti", "Si", "Si", "Si", "Si", "Si", "Si", "Si", "Si", "Si", "Si", "Si", "Si", "Ti", "Ti", "Ti", "Ti", "Ti", "Ti", "Si", "Si", "Si", "Si", "Si", "Si", "Si", "Si", "Si", "Si", "Si", "Si", "Ti", "Ti", "Ti", "Ti", "Ti", "Ti", "Si", "Si", "Si", "Si", "Si", "Si", "Si", "Si", "Si", "Ru", "Ru", "Ru", "Ru", "Ru", "Ru", "Ru", "Ru", "Ru", "Ru", "Ru", "Ru", "Ru", "Ru", "Ru", "Ru", "Ru", "Ru", "Ru", "Ru", "Ru", "Ru", "Ru", "Ru", "Ru", "Ru", "Ru", "Ru", "Ru", "Ru", "Ru", "Ru", "Ru", "Ru", "Ru", "Ru", "Ru", "Ru", "Ru", "Ru", "Ru", "Ru", "Ru", "Ru", "Ru", "Ru", "Ru", "Ru", "Ru", "Ru", "Ru", "Ru", "Ru", "Ru", "Ru", "Ru", "Ru", "Ru", "Ru", "Ru", "Ru", "Ru", "Ru", "Ru"], "positions_angstrom": [[-8.08, -6.868, 5.5], [-7.189, -1.939, 5.5], [-8.971, -11.797, 5.5], [-2.115, -9.245, 5.846], [-1.224, -4.316, 5.846], [-3.006, -14.174, 5.846], [-5.698, -6.085, 6.572], [-4.807, -1.156, 6.572], [-6.589, -11.014, 6.572], [-6.574, -8.467, 6.356], [-5.683, -3.538, 6.356], [-7.465, -13.396, 6.356], [-3.274, -5.237, 7.154], [-2.384, -0.308, 7.154], [-4.165, -10.166, 7.154], [-3.721, -7.691, 7.19], [-2.83, -2.762, 7.19], [-4.612, -12.621, 7.19], [-8.089, -9.425, 8.098], [-7.198, -4.496, 8.098], [-8.98, -14.354, 8.098], [-1.303, -6.878, 8.179], [-0.412, -1.949, 8.179], [-2.194, -11.807, 8.179], [-5.633, -8.614, 8.912], [-4.742, -3.685, 8.912], [-6.524, -13.544, 8.912], [-5.685, -6.065, 9.05], [-4.794, -1.136, 9.05], [-6.576, -10.994, 9.05], [-3.253, -7.779, 9.744], [-2.362, -2.85, 9.744], [-4.144, -12.709, 9.744], [-2.817, -5.313, 9.746], [-1.926, -0.384, 9.746], [-3.708, -10.242, 9.746], [-7.276, -7.062, 10.488], [-6.377, -2.126, 10.554], [-8.162, -11.978, 10.531], [-8.284, -9.421, 10.65], [-7.39, -4.494, 10.649], [-9.18, -14.344, 10.68], [-4.73, -6.258, 11.437], [-3.844, -1.327, 11.47], [-5.63, -11.17, 11.46], [-5.786, -8.626, 11.478], [-4.85, -3.692, 11.508], [-6.644, -13.54, 11.498], [-2.343, -5.419, 12.221], [-1.478, -0.487, 12.22], [-3.242, -10.337, 12.187], [-2.808, -7.884, 12.206], [-1.92, -2.96, 12.23], [-3.704, -12.796, 12.214], [-7.22, -9.615, 13.191], [-6.338, -4.682, 13.067], [-8.121, -14.556, 13.071], [-7.355, -7.073, 12.953], [-6.48, -2.112, 13.125], [-8.218, -11.971, 13.066], [-4.778, -8.854, 13.798], [-3.891, -3.994, 13.902], [-5.667, -13.748, 13.841], [-5.234, -6.396, 14.399], [-4.129, -1.418, 14.311], [-5.805, -11.209, 14.303], [-2.577, -7.599, 14.571], [-1.462, -2.995, 14.581], [-3.23, -12.497, 14.541], [-1.312, -5.476, 14.553], [-0.948, -0.279, 14.525], [-2.459, -10.166, 14.502], [-8.372, -14.334, 15.395], [-10.418, -16.338, 16.38], [-10.062, -19.029, 16.375], [-9.688, -21.796, 16.141], [-12.874, -15.249, 16.272], [-12.567, -18.098, 16.371], [-12.213, -20.846, 16.383], [-11.699, -23.684, 16.422], [-11.316, -26.423, 16.266], [-14.964, -17.22, 16.215], [-14.573, -19.833, 16.334], [-14.172, -22.717, 16.256], [-13.849, -25.513, 16.105], [-10.832, -13.576, 16.414], [-16.249, -24.527, 16.254], [-15.917, -27.359, 16.249], [-9.237, -13.136, 18.418], [-11.372, -15.039, 18.45], [-11.01, -17.776, 18.47], [-10.616, -20.562, 18.405], [-13.839, -14.072, 18.387], [-13.455, -16.802, 18.398], [-13.071, -19.585, 18.455], [-12.701, -22.392, 18.452], [-12.35, -25.211, 18.407], [-8.891, -15.878, 18.41], [-15.505, -18.66, 18.432], [-15.141, -21.448, 18.39], [-14.748, -24.226, 18.364], [-14.403, -26.988, 18.398], [-10.203, -23.283, 18.418], [-16.836, -26.064, 18.398], [-8.36, -14.394, 20.503], [-10.434, -16.242, 20.503], [-10.065, -19.015, 20.503], [-9.696, -21.788, 20.503], [-12.878, -15.318, 20.503], [-12.509, -18.091, 20.503], [-12.14, -20.864, 20.503], [-11.77, -23.636, 20.503], [-11.401, -26.409, 20.503], [-14.952, -17.167, 20.503], [-14.583, -19.939, 20.503], [-14.214, -22.712, 20.503], [-13.845, -25.485, 20.503], [-10.803, -13.47, 20.503], [-16.288, -24.561, 20.503], [-15.919, -27.333, 20.503], [-9.298, -13.162, 22.631], [-11.372, -15.01, 22.631], [-11.003, -17.783, 22.631], [-10.634, -20.556, 22.631], [-13.815, -14.086, 22.631], [-13.446, -16.859, 22.631], [-13.077, -19.631, 22.631], [-12.708, -22.404, 22.631], [-12.339, -25.177, 22.631], [-8.928, -15.934, 22.631], [-15.52, -18.707, 22.631], [-15.151, -21.48, 22.631], [-14.782, -24.253, 22.631], [-14.413, -27.025, 22.631], [-10.265, -23.328, 22.631], [-16.856, -26.101, 22.631]]}, "notes_on_the_results": {"warnings": ["The ceramic itself would cleave for less than the work of adhesion, at 3.91 J/m².", "By PET-MAD's energies of known phases, these two would react, by 0.59 eV an atom. This is their contact before any new phase has grown."]}, "run_times": ["search of a film's placings with PET-MAD (136 atoms): 144 s on 16 vCPUs (AMD EPYC).", "r²SCAN+rVV10 relaxation of a slab, 5 runs (64 to 136 atoms): 47 to 740 s each on 16 vCPUs (AMD EPYC)."]}